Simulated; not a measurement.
{"formula": "MgCdO2", "space_group": "Cm", "property": "infrared spectrum", "method": {"name": "r²SCAN, from the harmonic vibrations at Γ and the Born charges", "program": "dft", "known_error": "In our tests of r²SCAN on 200 measured infrared and Raman lines of 41 crystals, half of the frequencies were within 1.6% and nine in ten within 7%, soft ones worst, but no intensity was compared with a measurement."}, "notes": ["By symmetry, the optical modes are 14A′ + 7A″, seen in both Raman and infrared spectra.", "Only a few kinds of bond are examined in naming a mode's motion, so it may also stretch others.", "The lines are at their harmonic, transverse frequencies. Stability away from Γ wasn't calculated. Intensities are areas, averaged over directions and for a mole of the formula as it's written. A relative one has the largest as 100. Brackets give the direction of the field that is absorbed. Only the main shares of the kinetic energy are given.", "The remaining notes are on the crystal's structure and ground state.", "The gap of an oxide of Zn, Cd, In or tetravalent Sn in r²SCAN is often half the real one."], "caution": "The crystal's structure or ground state is in some doubt; see the notes after the results.", "structure": {"cell": {"a": 11.229, "b": 3.363, "c": 5.952, "beta": 99.67}, "sites": [["Mg", "2a", 0, 0, 0], ["Mg", "2a", 0.2581, 0, 0.7583], ["Cd", "2a", 0.5074, 0, 0.5137], ["Cd", "2a", 0.7488, 0, 0.2342], ["O", "2a", 0.0811, 0, 0.7308], ["O", "2a", 0.3088, 0, 0.4593], ["O", "2a", 0.549, 0, 0.1668], ["O", "2a", 0.8222, 0, 0.9148]], "relaxed_in": "r²SCAN", "starting_structure": "a calculated one from the Alexandria database"}, "values": {"infrared_active_lines": 21, "strongest_line_cm-1": 366, "its_intensity_km_per_mol": 362, "total_intensity_km_per_mol": 2040, "highest_polar_longitudinal_frequency_cm-1": 630, "lines": [{"frequency_cm-1": 59, "symmetry": "A″ (∥ b)", "relative_intensity": 0, "raman_active": true, "kinetic_energy": "Cd 90%"}, {"frequency_cm-1": 74, "symmetry": "A′ (⊥ b)", "relative_intensity": 0, "raman_active": true, "kinetic_energy": "Cd 78%"}, {"frequency_cm-1": 125, "symmetry": "A″ (∥ b)", "relative_intensity": 3, "raman_active": true, "kinetic_energy": "Mg 44%, O 30%, Cd 26%"}, {"frequency_cm-1": 125, "symmetry": "A′ (⊥ b)", "relative_intensity": 0, "raman_active": true, "kinetic_energy": "Cd 89%"}, {"frequency_cm-1": 177, "symmetry": "A′ (⊥ b)", "relative_intensity": 7, "raman_active": true, "kinetic_energy": "Mg 44%, O 28%, Cd 28%"}, {"frequency_cm-1": 178, "symmetry": "A″ (∥ b)", "relative_intensity": 0, "raman_active": true, "kinetic_energy": "Mg 62%, O 36%"}, {"frequency_cm-1": 258, "symmetry": "A′ (⊥ b)", "relative_intensity": 14, "raman_active": true, "kinetic_energy": "Mg 37%, Cd 32%, O 31%"}, {"frequency_cm-1": 306, "symmetry": "A′ (⊥ b)", "relative_intensity": 2, "raman_active": true, "kinetic_energy": "Mg 51%, O 30%, Cd 20%"}, {"frequency_cm-1": 363, "symmetry": "A′ (⊥ b)", "relative_intensity": 19, "raman_active": true, "kinetic_energy": "O 50%, Mg 41%"}, {"frequency_cm-1": 366, "symmetry": "A″ (∥ b)", "relative_intensity": 100, "raman_active": true, "kinetic_energy": "O 91%"}, {"frequency_cm-1": 375, "symmetry": "A″ (∥ b)", "relative_intensity": 3, "raman_active": true, "kinetic_energy": "O 91%"}, {"frequency_cm-1": 388, "symmetry": "A′ (⊥ b)", "relative_intensity": 72, "raman_active": true, "kinetic_energy": "O 79%"}, {"frequency_cm-1": 438, "symmetry": "A′ (⊥ b)", "relative_intensity": 46, "raman_active": true, "kinetic_energy": "O 77%, Mg 22%"}, {"frequency_cm-1": 444, "symmetry": "A′ (⊥ b)", "relative_intensity": 54, "raman_active": true, "kinetic_energy": "O 65%, Mg 34%"}, {"frequency_cm-1": 476, "symmetry": "A′ (⊥ b)", "relative_intensity": 76, "raman_active": true, "kinetic_energy": "O 71%, Mg 29%", "motion": "stretches Mg–O"}, {"frequency_cm-1": 491, "symmetry": "A″ (∥ b)", "relative_intensity": 40, "raman_active": true, "kinetic_energy": "O 64%, Mg 36%", "motion": "stretches Mg–O"}, {"frequency_cm-1": 513, "symmetry": "A″ (∥ b)", "relative_intensity": 39, "raman_active": true, "kinetic_energy": "O 61%, Mg 39%", "motion": "stretches Mg–O"}, {"frequency_cm-1": 514, "symmetry": "A′ (⊥ b)", "relative_intensity": 10, "raman_active": true, "kinetic_energy": "O 80%, Mg 20%", "motion": "stretches Mg–O"}, {"frequency_cm-1": 528, "symmetry": "A′ (⊥ b)", "relative_intensity": 36, "raman_active": true, "kinetic_energy": "O 74%, Mg 26%", "motion": "stretches Mg–O"}, {"frequency_cm-1": 543, "symmetry": "A′ (⊥ b)", "relative_intensity": 3, "raman_active": true, "kinetic_energy": "O 84%, Mg 15%", "motion": "stretches Mg–O"}, {"frequency_cm-1": 553, "symmetry": "A′ (⊥ b)", "relative_intensity": 42, "raman_active": true, "kinetic_energy": "O 74%, Mg 26%", "motion": "stretches Mg–O"}]}, "ground_state": {"method": "r²SCAN", "program": "dft", "energy_above_hull_meV_per_atom": 121, "magnetic_order": "none"}, "notes_on_the_results": {"notes": ["The Born charges, as means over directions and each element's atoms, are 1.87 for Mg, 2.16 for Cd and −2.02 for O.", "The remaining notes are on the crystal's structure and ground state.", "Another structure of this formula, one from OQMD in space group R-3m, lies 62 meV per atom below the crystal."]}, "run_times": {"this_property": ["r²SCAN DFPT Γ-point phonons, permittivity and Born charges with their ground state (8 atoms, 216 k-points, further k-points of its own for the field's response): 83 s on 16 vCPUs (AMD EPYC)."]}}